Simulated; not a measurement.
{"formula": "Ta5Ga2Al", "space_group": "I4/mcm", "property": "electric field gradients and quadrupole couplings", "method": {"name": "r²SCAN", "program": "dft", "known_error": "In our tests on 74 crystals, 83 quadrupole couplings of various elements lay typically 10% from the measured ones, and within 25% four times in five, though small ones can be far off."}, "notes": ["The gradients are for atoms at rest. Vzz is the tensor's principal value of largest size. A coupling is the size of eQVzz/h, for the isotope's tabulated quadrupole moment Q (Stone, IAEA, INDC(NDS)-0833, 2021). A site's number counts its element's sites in the structure's order.", "Spin–orbit coupling is left out, which can move the gradients at and beside Ta. In our tests it moved some heavy elements' by next to nothing, and Bi's in Bi₂Se₃ by over half."], "caution": "Some of these results are doubtful; see the notes after them.", "structure": {"cell": {"a": 10.228, "c": 5.101}, "sites": [["Ta", "4b", 0, 0.5, 0.25], ["Ta", "16k", 0.0766, 0.2215, 0], ["Ga", "8h", 0.1647, 0.6647, 0], ["Al", "4a", 0, 0, 0.25]], "relaxed_in": "r²SCAN", "starting_structure": "a calculated one, made by putting other elements into a structure from the Materials Project or the Crystallography Open Database and relaxing it with the learned potential PET-OMat"}, "values": {"sites": {"Ta1": {"Vzz_1e21_V_per_m2": 9.41, "asymmetry": 0.0, "isotope": "181Ta", "quadrupole_coupling_size_MHz": 721, "highest_NQR_line_MHz": 155}, "Ta2": {"Vzz_1e21_V_per_m2": 4.84, "asymmetry": 0.87, "isotope": "181Ta", "quadrupole_coupling_size_MHz": 371, "highest_NQR_line_MHz": 73.0}, "Ga": {"Vzz_1e21_V_per_m2": 5.44, "asymmetry": 0.55, "isotope": "69Ga", "quadrupole_coupling_size_MHz": 22.5, "highest_NQR_line_MHz": 11.8}, "Al": {"Vzz_1e21_V_per_m2": 0.55, "asymmetry": 0.0, "Vzz_axis": "along c (towards a neighbouring Al)", "isotope": "27Al", "quadrupole_coupling_size_MHz": 1.94, "highest_NQR_line_MHz": 0.582}}}, "ground_state": {"method": "r²SCAN", "program": "dft", "energy_above_hull_meV_per_atom": 32, "magnetic_order": "none"}, "notes_on_the_results": {"notes": ["By Löwdin's projections, Al's p orbital along the axis of Vzz holds 0.76 electrons, and the two across it 0.88 each on average. These counts move charge from anions to cations, so they compare only between sites with like neighbours, and to about 0.03 electron. In our tests an imbalance of under 0.2 electron followed the gradient poorly.", "At Ta1, Ta2 and Ga, a coarser mesh of k-points may change the gradient by up to a quarter, or by 0.04 × 10²¹ V/m² where it is small.", "Where the asymmetry is near 1, Vzz's sign and axis say little."]}, "run_times": {"this_property": ["r²SCAN single point with electric field gradients (16 atoms, 1,029 k-points): 18 s on 16 vCPUs (AMD EPYC).", "r²SCAN single point with electric field gradients (16 atoms, 320 k-points): 28 s on 4 vCPUs (AMD EPYC).", "r²SCAN single point (16 atoms, 320 k-points): 39 s on 4 vCPUs (AMD EPYC).", "Together these used 9.3 vCPU-minutes."]}}